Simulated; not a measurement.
{"formula": "TiB2", "space_group": "P6/mmm", "property": "plasma frequency and Fermi velocity", "method": {"name": "r²SCAN", "program": "The DFT code and BoltzTraP2 26.3.1", "known_error": "In our tests on 28 metals, its plasma frequencies missed the measured ones by 13% in the median and were mostly too high, most of all in the magnets Fe and FeSn, at 1.7 and 2.6 times the measured."}, "notes": ["BoltzTraP2 interpolated the bands from 1365 irreducible k-points. The sums over the Fermi surface are at 300 K, without spin–orbit coupling. The plasma frequency is Drude's, unscreened. All electrons are taken to have one mean free path λ, which isn't calculated. Correlations that make electrons heavier are left out."], "values": {"plasma_frequency_eV": 3.69, "rms_fermi_velocity_1e5_m_per_s": 5.78, "resistivity_times_mean_free_path_1e-16_ohm_m2": 23.0, "lowest_plasma_frequency_eV": 3.59, "highest_plasma_frequency_eV": 3.74, "resistivity_times_mean_free_path_along_best_axis_1e-16_ohm_m2": 21.6, "resistivity_times_mean_free_path_along_worst_axis_1e-16_ohm_m2": 26.2}, "structure": {"cell": {"a": 3.025, "c": 3.222}, "sites": [["Ti", "1a", 0, 0, 0], ["B", "2d", "1/3", "2/3", 0.5]], "relaxed_in": "r²SCAN", "starting_structure": "a measured one from the Crystallography Open Database"}, "ground_state": {"method": "r²SCAN", "program": "dft", "energy_above_hull_meV_per_atom": 0, "magnetic_order": "none"}, "notes_on_the_results": {"notes": ["The plasma frequency is 3.74 eV in the ab plane and 3.59 along c, with a root mean square of 3.69.", "The resistivity times λ is 21.6 × 10⁻¹⁶ Ω m² in the ab plane and 26.2 along c, with a harmonic mean of 23.0."]}, "run_times": {"this_property": ["r²SCAN single point with band energies, 5 runs (3 atoms, 2,028 k-points): from 2 s (bands at 216 k-points) to 5 s (bands at 1,365 k-points) on 4 vCPUs (AMD EPYC), summing to 14 s.", "BoltzTraP2, band interpolation and Boltzmann transport, 3 runs (3 atoms, 4 bands): from 9 s (216 irreducible k-points) to 17 s (1,365 irreducible k-points) on 4 vCPUs (Intel Xeon), summing to 37 s.", "Together these used 3.4 vCPU-minutes."]}}